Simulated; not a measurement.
{"formula": "RbMnVO4", "space_group": "P6_3", "property": "magnetic ground state among collinear orders", "method": {"name": "r²SCAN+U (U = 1.7 eV on Mn and 1 eV on V)", "program": "dft", "known_error": "On oxides and halides with a U in our tests, it told rightly whether a magnet has a net moment or is an antiferromagnet in 158 of 184, missed measured ordered moments by 0.3 μB on average, and gave an order to 10 of 11 that really have none. Its competing phases and elements may have used any of our builds. Put on one zero, their energies agreed within 0.13 meV per atom in nine of ten, but about one magnetic run in fifty ended in another state."}, "notes": ["The moments are spins alone, and a site's is that within a sphere whose radius is about 0.4 of its atom's shortest bond.", "A label such as Mn1 counts that element's sites, in the structure's order.", "In our tests on oxides of divalent Mn or Ni, the gap in r²SCAN with a U was mostly too narrow, by up to 1.8 eV."], "caution": "Some of these results are doubtful; see the notes after them.", "values": {"magnetic_order": "ferrimagnetic", "kind_of_order_is_decided_in_this_method": false, "net_moment_μB_per_formula_unit": 2.5, "magnetisation_T": 0.24, "site_moments_μB": {"Mn1": -3.99, "Mn2": 3.96, "V1": 0.06, "V2": 0.08}, "list_of_orders": [{"order": "spins opposed in all of the Mn1–Mn2 pairs at 4.66 Å and half of the Mn2–Mn2 pairs at 5.53 Å", "energy_meV_per_magnetic_atom": -9.9}, {"order": "the ground state's order (spins opposed in all of the Mn1–Mn2 pairs at 4.66 Å and none of the Mn2–Mn2 pairs at 5.53 Å)", "energy_meV_per_magnetic_atom": -9.6}, {"order": "spins opposed in 5/6 of the Mn1–Mn2 pairs at 4.66 Å and 1/3 of the Mn2–Mn2 pairs at 5.53 Å", "energy_meV_per_magnetic_atom": -9.1}, {"order": "parallel spins", "energy_meV_per_magnetic_atom": 0}]}, "structure": {"cell": {"a": 11.269, "c": 9.006}, "sites": [["Rb", "2a", 0, 0, 0], ["Rb", "6c", 0.0425, 0.5157, 0.4802], ["Mn", "2b", "1/3", "2/3", 0.8146], ["Mn", "6c", 0.1651, 0.8365, 0.1796], ["V", "2b", "1/3", "2/3", 0.226], ["V", "6c", 0.1604, 0.8283, 0.7872], ["O", "2b", "1/3", "2/3", 0.038], ["O", "6c", 0.0125, 0.1914, 0.7614], ["O", "6c", 0.0315, 0.7114, 0.6757], ["O", "6c", 0.1124, 0.7803, 0.9673], ["O", "6c", 0.1727, 0.4832, 0.7512], ["O", "6c", 0.2351, 0.7318, 0.2942]], "relaxed_in": "r²SCAN+U (U = 1.7 eV on Mn and 1 eV on V)", "starting_structure": "a calculated one from the Materials Project"}, "ground_state": {"method": "r²SCAN+U", "program": "dft", "energy_above_hull_meV_per_atom": 0}, "notes_on_the_results": {"notes": ["By their coarse meshes of k-points, the list's energies can be several meV off.", "The magnetic order is undecided, since the lowest states are too close to rank with confidence. One of them has opposed spins and no net moment, and the values are for another. Spins are opposed in all of the Mn1–Mn2 pairs at 4.66 Å and in none of the Mn2–Mn2 pairs at 5.53 Å.", "No state is clearly lower than this one, of those found from 29 collinear starts. The list's distances and energies, per Mn, are from rougher runs with fewer k-points, on the structure relaxed from parallel spins. With the full k-points, and relaxed only where that promised a gain, this state lies 9.6 meV per Mn below parallel spins. Relaxing this order promised next to no gain, so its structure is the one to which the parallel start relaxed. The gap depends on the order: in r²SCAN+U and on the same k-points, another state, with opposed spins and no net moment, has a gap that is 0.19 eV wider. The list leaves out further states, from −9.1 up."]}}